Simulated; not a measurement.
{"material": "amorphous Sc₀.₇Zn₀.₃O₁.₃₅ on monolayer WS₂", "family": "amorphous insulators on monolayer channels", "design": {"channel": "WS2", "host": "Sc", "guest": "Zn", "share": 0.3, "nitrogen": 0}, "what": "one cell of amorphous Sc₀.₇Zn₀.₃O₁.₃₅", "formula": "Sc34Zn15O66", "method": "Quenched from the melt with the learned potential PET-MAD, which also gave the vibrations, and relaxed with its cell in r²SCAN (our DFT code). The gap with vibrations is from one snapshot, so its difference from the gap at rest is noisy. A gap is at Γ. It passes over one filled level for every 20 anions, and up to as many empty ones that are spread over fewer than ten atoms. Our DFT code is version 0.2.0, and VASP is version 6.6.1, in our patched build r10. PET-MAD gives forces in two ways, as the gradient of its energy and by a quicker direct prediction, which needn't agree with it. This cell was quenched with the gradient, and the glasses in the method's own check against measurements with the direct forces. The optical permittivity is from r²SCAN in VASP.", "check_against_measurements": {"summary": "This method failed its check, against 20 barriers for holes by photoemission on MoS₂ and WS₂ of one or more layers. A change of insulator was 1.31 eV off (root mean square), where 0.5 was allowed and predicting no change gives 1.28. The values were 1.0 eV off, and the worst, one each of TiO₂ and ZnO, 2.5 eV. Three changes of channel on silica were 0.95 eV off, against 0.57. Six conduction edges by internal photoemission were from 0.4 eV too low to 1.4 eV too high. These figures are from before hydrogen was tethered to the anions in the melt. The channel's gap, which the barrier for electrons subtracts, is unchecked, as are the density, the permittivity and the bonds.", "properties": {}}, "caveats": ["By our own rule, a cell is partly crystallised if its cations' strongest Bragg peak is over half a perfect crystal's. Glassy ones have 0.15 to 0.4 of it, and some lie between.", "The hybrid's gaps of these glasses can miss those of real films by about 2 eV either way. Silica's is 9.9 eV against a measured 8.9 (Afanas'ev and Stesmans, 2000)."], "quench_ps": 14.1, "partly_crystallised": false, "density_g_cm3": 4.233, "optical_permittivity_zz": 4.184, "gap_ev": {"r2scan": 3.69, "hse06": 4.827, "dielectric_dependent_pbe0": 5.462, "dielectric_dependent_pbe0_with_vibrations": 5.175}, "cations": {"Sc": {"anions_around": 5.882, "median_bond_angstrom": 2.119}, "Zn": {"anions_around": 4.267, "median_bond_angstrom": 1.999}}, "largest_force_left_ev_angstrom": 0.039, "structure_from_learned_potential": {"lattice_angstrom": [[11.198, 0.0, 0.0], [0.0, 11.198, 0.0], [0.0, 0.0, 11.198]], "sites_fractional": [["O", 0.2196, 0.6758, 0.3322], ["O", 0.8542, 0.8927, 0.8902], ["Zn", 0.1967, 0.0301, 0.3315], ["O", 0.6008, 0.7316, 0.9947], ["Sc", 0.4363, 0.0216, 0.2247], ["Sc", 0.3867, 0.6527, 0.6843], ["Sc", 0.799, 0.95, 0.0617], ["Sc", 0.4892, 0.88, 0.9898], ["O", 0.2014, 0.1468, 0.03], ["Zn", 0.678, 0.0801, 0.5575], ["O", 0.5589, 0.2625, 0.2723], ["Sc", 0.3272, 0.4126, 0.8172], ["Zn", 0.4009, 0.9285, 0.7077], ["O", 0.2303, 0.7186, 0.7635], ["Sc", 0.1057, 0.8485, 0.6993], ["Zn", 0.0619, 0.3144, 0.8443], ["Sc", 0.2139, 0.1208, 0.6586], ["O", 0.7226, 0.6033, 0.2351], ["O", 0.9927, 0.3736, 0.0037], ["Sc", 0.8513, 0.733, 0.6549], ["O", 0.6959, 0.525, 0.8182], ["Sc", 0.9555, 0.0311, 0.8493], ["O", 0.3374, 0.9112, 0.3473], ["Sc", 0.9031, 0.2235, 0.0641], ["O", 0.5325, 0.9908, 0.5987], ["O", 0.9194, 0.2074, 0.8648], ["Sc", 0.6089, 0.1489, 0.9767], ["Zn", 0.3143, 0.5246, 0.3072], ["O", 0.8092, 0.9805, 0.2466], ["O", 0.0082, 0.545, 0.233], ["O", 0.5655, 0.0334, 0.3426], ["O", 0.9804, 0.4542, 0.7579], ["O", 0.9077, 0.3593, 0.4261], ["Sc", 0.0557, 0.6249, 0.4076], ["O", 0.1424, 0.9135, 0.2022], ["O", 0.3559, 0.0873, 0.7816], ["O", 0.91, 0.5924, 0.9914], ["O", 0.7415, 0.1275, 0.0904], ["O", 0.8595, 0.5991, 0.5347], ["Sc", 0.2846, 0.782, 0.1836], ["Sc", 0.223, 0.3612, 0.5516], ["Sc", 0.2846, 0.6839, 0.935], ["Zn", 0.7709, 0.2223, 0.7718], ["Zn", 0.2011, 0.2536, 0.1701], ["O", 0.5831, 0.2329, 0.5347], ["O", 0.9644, 0.0492, 0.0381], ["O", 0.1329, 0.6955, 0.0395], ["O", 0.2035, 0.2872, 0.7516], ["Sc", 0.9391, 0.032, 0.5638], ["O", 0.4764, 0.8422, 0.1745], ["Sc", 0.4337, 0.2456, 0.4016], ["Sc", 0.9782, 0.7591, 0.9457], ["Zn", 0.3456, 0.1584, 0.9428], ["O", 0.1007, 0.2207, 0.5267], ["O", 0.6436, 0.9694, 0.9545], ["O", 0.9892, 0.7031, 0.7673], ["O", 0.4617, 0.0707, 0.0517], ["O", 0.4178, 0.3223, 0.9584], ["Sc", 0.095, 0.5174, 0.0645], ["Sc", 0.5206, 0.8869, 0.4501], ["O", 0.4082, 0.7538, 0.531], ["Zn", 0.7418, 0.3035, 0.4689], ["O", 0.2361, 0.4265, 0.1613], ["Sc", 0.5749, 0.4246, 0.9168], ["O", 0.5597, 0.4801, 0.0909], ["O", 0.4845, 0.5704, 0.3044], ["O", 0.3018, 0.8668, 0.0158], ["O", 0.4353, 0.5671, 0.8548], ["Sc", 0.1511, 0.978, 0.0342], ["O", 0.3109, 0.151, 0.2831], ["O", 0.4525, 0.8029, 0.8119], ["O", 0.1966, 0.5116, 0.8989], ["Sc", 0.6352, 0.4275, 0.2574], ["Sc", 0.9624, 0.8956, 0.2673], ["O", 0.8046, 0.0569, 0.6847], ["O", 0.7782, 0.3445, 0.6492], ["Sc", 0.7103, 0.1335, 0.2724], ["O", 0.8111, 0.1364, 0.4416], ["O", 0.4987, 0.3564, 0.74], ["O", 0.3425, 0.2049, 0.5611], ["O", 0.0891, 0.4872, 0.535], ["Sc", 0.4853, 0.1818, 0.6811], ["Sc", 0.9927, 0.2047, 0.3865], ["Zn", 0.9229, 0.4046, 0.2562], ["Sc", 0.1196, 0.5796, 0.7082], ["Sc", 0.6191, 0.4354, 0.633], ["Sc", 0.9203, 0.4396, 0.5841], ["O", 0.3271, 0.3882, 0.4114], ["O", 0.7199, 0.3229, 0.9434], ["O", 0.0285, 0.2447, 0.2186], ["Zn", 0.5461, 0.6196, 0.4581], ["Sc", 0.8544, 0.4568, 0.8934], ["O", 0.0557, 0.0431, 0.6986], ["O", 0.9073, 0.8093, 0.1106], ["Sc", 0.2553, 0.8051, 0.4722], ["O", 0.7849, 0.3154, 0.218], ["O", 0.2473, 0.9357, 0.6088], ["O", 0.551, 0.598, 0.6348], ["O", 0.0894, 0.9035, 0.8813], ["O", 0.1252, 0.7165, 0.5568], ["Sc", 0.6015, 0.683, 0.8226], ["Zn", 0.3861, 0.4537, 0.0846], ["O", 0.3662, 0.6401, 0.0978], ["O", 0.0361, 0.0214, 0.3962], ["O", 0.7017, 0.7891, 0.7245], ["Zn", 0.87, 0.6444, 0.1576], ["O", 0.6432, 0.7675, 0.4345], ["O", 0.6467, 0.4505, 0.4457], ["Sc", 0.5507, 0.6632, 0.1547], ["Zn", 0.7055, 0.9469, 0.7909], ["Zn", 0.7791, 0.6765, 0.3888], ["O", 0.9369, 0.7475, 0.3551], ["O", 0.2876, 0.5022, 0.6599], ["O", 0.6168, 0.1425, 0.7992], ["O", 0.9435, 0.8665, 0.596]]}, "structure_after_r2scan": {"lattice_angstrom": [[11.148, 0.14, -0.107], [0.14, 11.253, -0.091], [-0.107, -0.091, 11.153]], "sites_fractional": [["O", 0.2191, 0.6747, 0.3312], ["O", 0.8523, 0.8948, 0.8874], ["Zn", 0.1953, 0.0304, 0.3335], ["O", 0.5988, 0.7279, 0.9964], ["Sc", 0.4291, 0.0141, 0.2234], ["Sc", 0.3833, 0.6519, 0.6831], ["Sc", 0.7964, 0.9534, 0.0579], ["Sc", 0.4859, 0.8764, 0.9897], ["O", 0.1957, 0.1503, 0.0252], ["Zn", 0.6788, 0.0809, 0.554], ["O", 0.5617, 0.2683, 0.2768], ["Sc", 0.3302, 0.4122, 0.8177], ["Zn", 0.4052, 0.9286, 0.7067], ["O", 0.2297, 0.7162, 0.7675], ["Sc", 0.109, 0.8486, 0.7007], ["Zn", 0.0652, 0.3124, 0.8455], ["Sc", 0.214, 0.1211, 0.6562], ["O", 0.7252, 0.6044, 0.2345], ["O", 0.9942, 0.3749, 0.0044], ["Sc", 0.8515, 0.7402, 0.652], ["O", 0.6951, 0.5223, 0.8178], ["Sc", 0.9522, 0.0318, 0.847], ["O", 0.3356, 0.9113, 0.3509], ["Sc", 0.8927, 0.2297, 0.0595], ["O", 0.5352, 0.9925, 0.5993], ["O", 0.9234, 0.2094, 0.8622], ["Sc", 0.5959, 0.1465, 0.978], ["Zn", 0.3194, 0.5235, 0.3085], ["O", 0.805, 0.9812, 0.2443], ["O", 0.0075, 0.5438, 0.2334], ["O", 0.5579, 0.0388, 0.3436], ["O", 0.9843, 0.4545, 0.7563], ["O", 0.9048, 0.3579, 0.4253], ["Sc", 0.0565, 0.6239, 0.4091], ["O", 0.1394, 0.9155, 0.2005], ["O", 0.3602, 0.0878, 0.7807], ["O", 0.9145, 0.5949, 0.9874], ["O", 0.7327, 0.1294, 0.0885], ["O", 0.866, 0.6053, 0.5319], ["Sc", 0.2751, 0.7758, 0.1801], ["Sc", 0.2244, 0.3598, 0.549], ["Sc", 0.2867, 0.6778, 0.9367], ["Zn", 0.7704, 0.2242, 0.7734], ["Zn", 0.1987, 0.2541, 0.1705], ["O", 0.583, 0.2332, 0.5368], ["O", 0.958, 0.0523, 0.037], ["O", 0.1356, 0.696, 0.0459], ["O", 0.2074, 0.2866, 0.7534], ["Sc", 0.9405, 0.0334, 0.5636], ["O", 0.4759, 0.8385, 0.1772], ["Sc", 0.4354, 0.2396, 0.4005], ["Sc", 0.9791, 0.7609, 0.9451], ["Zn", 0.3393, 0.1602, 0.9411], ["O", 0.1016, 0.2195, 0.5265], ["O", 0.6358, 0.9673, 0.9527], ["O", 0.9894, 0.7043, 0.7652], ["O", 0.4538, 0.0669, 0.0534], ["O", 0.4268, 0.3155, 0.9598], ["Sc", 0.0962, 0.5168, 0.0651], ["Sc", 0.5175, 0.8876, 0.4504], ["O", 0.4102, 0.7549, 0.5312], ["Zn", 0.7413, 0.3015, 0.4727], ["O", 0.2392, 0.4238, 0.1594], ["Sc", 0.5803, 0.4248, 0.9182], ["O", 0.562, 0.4777, 0.093], ["O", 0.4886, 0.57, 0.307], ["O", 0.2989, 0.8646, 0.0173], ["O", 0.4345, 0.5663, 0.8556], ["Sc", 0.1486, 0.9823, 0.0342], ["O", 0.3071, 0.1488, 0.2824], ["O", 0.4517, 0.8012, 0.8105], ["O", 0.1978, 0.5122, 0.9003], ["Sc", 0.6376, 0.4297, 0.2614], ["Sc", 0.961, 0.8963, 0.2656], ["O", 0.8045, 0.0564, 0.6833], ["O", 0.7809, 0.3455, 0.6516], ["Sc", 0.7059, 0.1342, 0.2711], ["O", 0.8098, 0.1368, 0.44], ["O", 0.5003, 0.3559, 0.7425], ["O", 0.3434, 0.2034, 0.5597], ["O", 0.0873, 0.4856, 0.5337], ["Sc", 0.486, 0.1815, 0.6821], ["Sc", 0.9906, 0.2035, 0.3848], ["Zn", 0.925, 0.4044, 0.2566], ["Sc", 0.1185, 0.5786, 0.7073], ["Sc", 0.6177, 0.434, 0.6364], ["Sc", 0.9183, 0.4424, 0.5821], ["O", 0.3287, 0.3865, 0.4103], ["O", 0.7313, 0.3261, 0.945], ["O", 0.0286, 0.2457, 0.2195], ["Zn", 0.5525, 0.622, 0.4619], ["Sc", 0.8586, 0.4574, 0.8898], ["O", 0.0583, 0.0452, 0.7], ["O", 0.9045, 0.8097, 0.1085], ["Sc", 0.2544, 0.8048, 0.4704], ["O", 0.7872, 0.3158, 0.2135], ["O", 0.2484, 0.9337, 0.6108], ["O", 0.5504, 0.5981, 0.6383], ["O", 0.0869, 0.9033, 0.8822], ["O", 0.1316, 0.7137, 0.5578], ["Sc", 0.6031, 0.6831, 0.8209], ["Zn", 0.3905, 0.4469, 0.0882], ["O", 0.3675, 0.6353, 0.1004], ["O", 0.035, 0.0208, 0.3969], ["O", 0.7001, 0.7896, 0.7256], ["Zn", 0.869, 0.6447, 0.1528], ["O", 0.6451, 0.7695, 0.4377], ["O", 0.6507, 0.4521, 0.4513], ["Sc", 0.5504, 0.6633, 0.1565], ["Zn", 0.7, 0.9504, 0.7875], ["Zn", 0.7835, 0.6825, 0.3852], ["O", 0.94, 0.7513, 0.3552], ["O", 0.2884, 0.4992, 0.6604], ["O", 0.6203, 0.1435, 0.8018], ["O", 0.9475, 0.8686, 0.5958]]}, "run_times": ["r²SCAN and HSE06 on the channel in our DFT code, 2 runs (3 to 12 atoms): 22 to 28 s each on 16 vCPUs (AMD EPYC, Intel Xeon).", "melt and quench of the film with PET-MAD, 16 runs (139 atoms): 829 to 2,137 s each on 4 vCPUs (AMD EPYC, Intel Xeon).", "relaxation of the sheet on the film with PET-MAD and D3, 16 runs (175 atoms): 298 to 746 s each on 4 vCPUs (AMD EPYC, Intel Xeon).", "r²SCAN+rVV10 relaxation of the stack in our DFT code, 16 runs (175 atoms): 51 to 235 s each on 16 vCPUs (AMD EPYC, Intel Xeon).", "melt, quench and vibrations of the glass with PET-MAD, on its energy's gradient, 6 runs (115 atoms): 3,358 to 3,788 s each on 4 vCPUs (AMD EPYC).", "r²SCAN relaxation of the glass in our DFT code, 6 runs (115 atoms): 140 to 652 s each on 16 vCPUs (AMD EPYC, Intel Xeon).", "levels of the glass in our DFT code, once with HSE06 and twice with dielectric-dependent PBE0, 6 runs (115 atoms): 380 to 1,205 s each on 16 vCPUs (AMD EPYC, Intel Xeon)."]}